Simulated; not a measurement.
{"film": "amorphous Ta₃N₅", "gas": "H₂O", "method": "Plane-wave PAW DFT in VASP 6.6.1, at Γ, in fixed periodic cells with one neutral molecule or atom of the gas. The learned potential PET-MAD-S 1.6, with D3, proposed the sites and paths, and chose the optimiser's steps. Any structure here was then relaxed on r²SCAN+rVV10's own forces, with a cutoff of 400 eV and VASP's standard PAW datasets for most non-metals. Those settings also gave the vibrations, and leave multiple bonds such as N₂'s about 1% too long. Energies are single points at those structures, with more accurate datasets and a cutoff of 600 eV, in r²SCAN+rVV10, rev-vdW-DF2, PBE0-D3(BJ) and r²SCAN. The last lacks long-range dispersion, and any of them may prefer another site or path than the first's. Spin is assumed to be absent. Energies have no zero-point or thermal term, unless they say so.", "cells": "The film is modelled by 5 periodic cells, with no surface, which were chosen from 8 for a low energy and a wide gap. They were quenched from the melt, with springs to keep hot anions from pairing: 3 by the learned potential NEP89, under 1 GPa, at a median of about 40 K/ps and 2 by the learned potential PET-MAD-S 1.6 at a median of about 300 K/ps. The learned potential PET-MAD-S 1.6 then annealed each briefly and kept whichever of 230 or more local disturbances lowered it, and r²SCAN+rVV10 relaxed it to zero stress. This case tried 5 of them, with their atoms relaxed again in VASP.", "check_against_measurements": "This case has no verdict of its own. r²SCAN+rVV10's medians, with zero-point energy, were compared with measurements by marks that were set beforehand. Plain, melt-quenched amorphous SiO₂ passes, against silica glass. For He, Ne, H₂, O₂, Ar and N₂ the barriers to diffusion are off by 0.11 eV (14%) on average, and the permeabilities, at 200 to 1,000 °C, by a factor of 5. With Kr too, the permeabilities' activation energies are off by 0.16 eV (19%). Ar's barriers are too high, and O₂'s and N₂'s too low. SiO₂ of ordinary density that was built by bond switching is too open: its permeabilities are about 30 times too high, and their activation energies just miss their mark of 25%. A looser set of four barriers to diffusion, whose real films may differ from these cells, is off by 44%, and misses its mark of 35%. He's in amorphous ZrSiO₄ is within 1%, and water's is too low by under 10% in SiO₂ and by about a quarter in porous SiCOH, but H₂'s in hydrogenated carbon is six times too high. Against membranes that probably have pores or defects, with no mark, the activation energies of He and H₂ in SiC:H are six to eight times too high, and in the most methylated SiCOH, He's is about 20% too high and CO₂'s a third of the measured one. So a deposited film may pass a gas far more easily than these cells do.", "known_errors": "These are of the barrier to permeation in r²SCAN+rVV10, with percentages of the values' mean size. A case's cells scatter by 0.42 eV (37%) on average, as a standard deviation, so a median of five is itself rough. In cells of 22 films, nearly all of light elements, eight k-points or single points in a second code (our DFT code) each moved it by under 0.01 eV (under 1%) on average. Relaxing at the final settings moved it by 0.02 eV (1%), mostly through one cell that fell by a fifth. In the learned potential, eight copies of the cell with one molecule lowered it by 0.04 eV (3%) on average, and by up to 0.12 eV, in the 20 that converged. A harder search from another seed gave the same value, to 0.03 eV, in 24 of 28 cells, a lower one in two, a higher one in one, and no path in one. ", "film_alone": {"atoms_in_a_cell": {"N": 70, "Ta": 42}, "density_g_per_cm3": 10.25, "median_gap_at_Γ_eV": {"r²SCAN+rVV10": 1.62, "rev-vdW-DF2": 1.36, "PBE0-D3(BJ)": 3.0, "r²SCAN": 1.63}}, "definitions": "A cell's path is the lowest that was found on which the gas can go on without end, in any one direction, through the periodic film. A window is a narrow place between two voids, and a top is a maximum of the energy along a path. The barrier to permeation is the highest top's energy minus the free gas's, and is negative where the whole path lies below that. The barrier to diffusion is that top's energy minus the cell's lowest site's, for a gas that has come to equilibrium among the sites. The gas has to stay whole, with no new covalent bond, though it may bind to a metal's ion, and H₂O, NH₃, HF and H₂ to any cation. Nothing here includes pinholes, cracks, grain boundaries, pores wider than a cell or transport after a reaction, any of which can carry far more in a real film.", "cells_with_a_value": 0, "doubts": ["Some of these results are doubtful; see the notes after them."], "notes_on_the_results": {"doubts": ["The gas broke up or bonded to the film in 329 of the learned potential's 590 relaxations to a site. Those runs are left out. Many starts force it into tight places, so that share isn't a likelihood. Such a reaction could hold it more tightly, or carry it through in another form. A path also has to go round any hop in which it reacts, which can make the barrier far higher.", "There is no value in cells 1, 3, 4 and 5. The learned potential found no endless path on which the gas that it was shown stays whole, so DFT had none to try.", "There is no value in cell 2. The gas that the learned potential was shown reacted in at least four fifths of its first relaxations, so no path was searched for."]}, "run_times": ["r²SCAN+rVV10 relaxation and vibrations of the free gas, in VASP (3 atoms): 507 s on 16 vCPUs (Intel Xeon).", "single points in r²SCAN+rVV10, then rev-vdW-DF2, then r²SCAN, then PBE0-D3(BJ), in VASP, 11 runs (3 to 115 atoms): 158 to 7,611 s each on 16 vCPUs (AMD EPYC, Intel Xeon).", "r²SCAN+rVV10 relaxation of the film alone, in VASP, 8 runs (112 atoms): 568 to 14,136 s each on 16 vCPUs (AMD EPYC, Intel Xeon).", "the search for sites and paths with the learned potential PET-MAD-S 1.6, 5 runs (115 atoms): 620 to 3,142 s each on 16 vCPUs (AMD EPYC, Intel Xeon).", "r²SCAN+rVV10 relaxation of the gas at a site, in VASP, 10 runs (115 atoms): 632 to 1,731 s each on 16 vCPUs (AMD EPYC, Intel Xeon).", "single points in r²SCAN+rVV10, in VASP, 5 runs (112 atoms): 808 to 1,414 s each on 16 vCPUs (AMD EPYC, Intel Xeon).", "r²SCAN+rVV10 vibrations of the gas in the held film, in VASP, 5 runs (115 atoms): 1,619 to 2,322 s each on 16 vCPUs (AMD EPYC)."]}